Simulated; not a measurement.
{"formula": "Co8Sn", "space_group": "I4/mmm", "property": "magnetic ground state among collinear orders", "method": {"name": "r²SCAN", "program": "dft", "known_error": "On metals of V to Ni other than oxides and halides in our tests, it told rightly whether a magnet has a net moment or is an antiferromagnet in 82 of 96, made strong magnets' net moments 14% too large on average, and gave moments to 13 of 22 that have no magnetic order. Its competing phases and elements may have used any of our builds. Put on one zero, their energies agreed within 0.13 meV per atom in nine of ten, but about one magnetic run in fifty ended in another state."}, "notes": ["The moments are spins alone, and a site's is that within a sphere whose radius is about 0.4 of its atom's shortest bond.", "A label such as Co1 counts that element's sites, in the structure's order.", "The values with spin–orbit coupling rest on a further run, with no atom moved and the spins started along c. All the others leave it out.", "Moments that are too large can reverse the polarisation's sign, as they do in iron.", "r²SCAN puts the magnetic metals Cr, Fe and Co too low in energy beside many of their compounds, so one that has been made can seem unstable, most of all where that element is among its competing phases. r²SCAN puts grey tin, the reference for Sn, about 0.1 eV per atom too far below white tin, the metal (against the real difference in Mehl et al., arXiv:2010.07168). So a metal's formation energy can be about 0.1 eV too high for each Sn atom, as our fit to measured intermetallics also finds, with a wide scatter. That changes its energy above the hull only where elemental Sn is a competing phase.", "In our tests r²SCAN made most magnetic metals' net moments too large, a few by over half. A weak moment can be several times too large, and even a large one may not be real."], "caution": "Some of these results are doubtful; see the notes after them.", "values": {"magnetic_order": "ferromagnetic", "kind_of_order_is_decided_in_this_method": true, "net_moment_μB_per_formula_unit": 14.19, "magnetisation_T": 1.55, "site_moments_μB": {"Co1": 1.88, "Co2": 1.9, "Sn": -0.03}, "spin_polarisation_at_fermi_level_percent": -50, "with_spin_orbit": {"sizes_of_spin_moments_μB": {"Co": 1.9}, "net_spin_moment_μB_per_formula_unit": 14.27}, "without_it_on_the_same_k_points": {"sizes_of_spin_moments_μB": {"Co": 1.9}, "net_spin_moment_μB_per_formula_unit": 14.29}, "list_of_orders": [{"order": "parallel spins", "energy_meV_per_magnetic_atom": 0}, {"order": "spins opposed in none of the Co1–Co1 pairs at 2.38 Å, none of the Co2–Co2 pairs at 2.38 Å, none at 2.47 Å and half of the Co1–Co2 pairs at 2.47 Å", "energy_meV_per_magnetic_atom": 165}, {"order": "spins opposed in half of the Co1–Co1 pairs at 2.38 Å, none of the Co2–Co2 pairs at 2.38 Å, half at 2.47 Å and none of the Co1–Co2 pairs at 2.47 Å", "energy_meV_per_magnetic_atom": 193}, {"order": "spins opposed in all of the Co1–Co1 pairs at 2.38 Å, none of the Co2–Co2 pairs at 2.38 Å, none at 2.47 Å and half of the Co1–Co2 pairs at 2.47 Å", "energy_meV_per_magnetic_atom": 236}]}, "structure": {"cell": {"a": 7.672, "c": 3.625}, "sites": [["Co", "8h", 0.3213, 0.3213, 0], ["Co", "8i", 0.3448, 0, 0], ["Sn", "2a", 0, 0, 0]], "relaxed_in": "r²SCAN", "starting_structure": "a calculated one from the Alexandria database"}, "ground_state": {"method": "r²SCAN", "program": "dft", "energy_above_hull_meV_per_atom": 96}, "notes_on_the_results": {"notes": ["By their coarse meshes of k-points, the list's energies can be several meV off.", "The polarisation is averaged over about 0.1 eV, and is negative since it favours the minority spin.", "This is the lowest state found from 11 collinear starts. The list's distances and energies, per Co, are from rougher runs with fewer k-points, on the structure relaxed from parallel spins. With the two compared states relaxed and with the full k-points, the best other state lies 149 meV per Co higher. The list leaves out further states, from +231 up."]}}